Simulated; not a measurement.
{"formula": "Cu3Mn3Se8", "space_group": "R-3m", "property": "electric field gradients and quadrupole couplings", "method": {"name": "r²SCAN", "program": "dft", "known_error": "In our tests on 74 crystals, none a known magnet or with a U, 83 quadrupole couplings lay typically 10% from the measured ones, but small ones can be far off, and in four salts with nearly degenerate d orbitals Fe's Mössbauer splittings were mostly 1.6 to 3 times too large."}, "notes": ["The gradients are for atoms at rest. Vzz is the tensor's principal value of largest size. A coupling is the size of eQVzz/h, for the isotope's tabulated quadrupole moment Q (Stone, IAEA, INDC(NDS)-0833, 2021). A site's number counts its element's sites in the structure's order.", "The gradients are those of the magnetic state, whose order, uneven filling of the orbitals or slight distortion can give a site a gradient or an asymmetry that the structure's symmetry forbids. Where it makes a site's atoms differ, the largest is given. An NQR line leaves out the hyperfine field of that order, which would split it.", "The remaining notes are on the crystal's structure and ground state.", "Without a U, r²SCAN can turn an insulating sulfide or selenide with moments into a metal, as r²SCAN did GaV₄S₈ in our tests, though most such metals had no gap in HSE06 either.", "r²SCAN can give a metal moments that are too large, or that the real one lacks, and can choose the wrong order."], "caution": "Some of these results are doubtful; see the notes after them.", "structure": {"cell": {"a": 7.332, "c": 18.035}, "sites": [["Cu", "3a", 0, 0, 0], ["Cu", "6c", 0, 0, 0.3784], ["Mn", "9d", 0.5, 0, 0.5], ["Se", "6c", 0, 0, 0.2448], ["Se", "18h", 0.1563, 0.8437, 0.0865]], "relaxed_in": "r²SCAN", "starting_structure": "a calculated one from the Alexandria database"}, "values": {"sites": {"Cu1": {"Vzz_1e21_V_per_m2": -0.62, "asymmetry": 0.0, "Vzz_axis": "along c", "isotope": "63Cu", "quadrupole_coupling_size_MHz": 3.29, "highest_NQR_line_MHz": 1.64}, "Cu2": {"Vzz_1e21_V_per_m2": 0.21, "asymmetry": 0.0, "Vzz_axis": "along c (towards a neighbouring Se)", "isotope": "63Cu", "quadrupole_coupling_size_MHz": 1.09, "highest_NQR_line_MHz": 0.545}, "Mn": {"Vzz_1e21_V_per_m2": 0.89, "asymmetry": 0.73, "isotope": "55Mn", "quadrupole_coupling_size_MHz": 7.14, "highest_NQR_line_MHz": 1.97}, "Se1": {"Vzz_1e21_V_per_m2": 1.55, "asymmetry": 0.0}, "Se2": {"Vzz_1e21_V_per_m2": 1.77, "asymmetry": 0.68}}}, "ground_state": {"method": "r²SCAN", "program": "dft", "energy_above_hull_meV_per_atom": 27, "magnetic_order": "ferromagnetic"}, "notes_on_the_results": {"notes": ["At Cu2, a coarser mesh of k-points changes the gradient by 16%.", "By Löwdin's projections, Cu1's d orbitals hold 9.58 electrons, and dxy + dx²−y² − (dxz + dyz)/2 − dz² is −0.01, with z along the axis of Vzz; Cu2's d orbitals hold 9.69 electrons, and dxy + dx²−y² − (dxz + dyz)/2 − dz² is −0.01, with z along the axis of Vzz. These counts move charge from anions to cations, so they compare only between sites with like neighbours, and to about 0.03 electron. A positive imbalance makes Vzz more positive, but uneven p orbitals, which aren't counted, often outweigh it.", "At Mn, Se1 and Se2, a coarser mesh of k-points may change the gradient by up to a quarter, or by 0.04 × 10²¹ V/m² where it is small."]}, "run_times": {"this_property": ["r²SCAN single point with electric field gradients, 2 runs (14 atoms, spin-polarised): 75 s (7×7×7 k-mesh) and 1.7 min (9×9×9 k-mesh) on 16 vCPUs (AMD EPYC).", "r²SCAN single point (14 atoms, 400 k-points, spin-polarised): 83 s on 16 vCPUs (AMD EPYC).", "Together these used 69 vCPU-minutes."]}}